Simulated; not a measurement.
{"formula": "LuAgSe2", "space_group": "P2_12_12_1", "property": "relaxed structure and formation energy", "method": {"name": "r²SCAN", "program": "dft", "known_error": "On compounds other than oxides and halides in our tests, it missed measured formation enthalpies by 0.06 eV per atom and volumes by 1.6% on average. Its competing phases and elements may have used one too. Put on one zero, their energies agreed within 0.13 meV per atom in nine of ten, but about one magnetic run in fifty ended in another state."}, "notes": ["A learned potential took the relaxation's first steps, and DFT finished it. No distortion of lower symmetry was looked for, except any that an order of spins or orbitals brings, so the crystal may be unstable against one.", "The hull is built from a list of measured and predicted phases of these elements, in the same method. Most of those were relaxed by a learned potential and then loosely by DFT, which in a few left the potential's cell as it was.", "In our tests the cohesive energies of 22 transition metals missed by 0.4 eV per atom on average, and a compound carries its elements' errors in proportion.", "A label such as Se1 counts that element's sites, in the structure's order.", "The formation energy is relative to fcc Ag, hcp Lu (ferromagnetic in r²SCAN, unlike the real metal; the moments lower that metal by about 25 meV per Lu atom) and trigonal Se.", "r²SCAN puts Cu's and Ag's filled d levels too high, so such a compound's gap is typically 0.6 to 1.1 eV too narrow, and can close."], "values": {"formation_energy_eV_per_atom": -1.353, "energy_above_hull_meV_per_atom": 6, "cohesive_energy_eV_per_atom": 4.42, "band_gap_eV": 1.61, "gap_is_direct": true, "least_direct_gap_eV": 1.61, "density_g_per_cm3": 7.65, "volume_Å3_per_atom": 23.93, "magnetic_order": "none", "dimensions_of_bonding": 3, "is_polar": false, "nearest_neighbours_Å": {"Ag–Se": 2.71, "Lu–Se": 2.8}, "neighbours": {"Ag": "4 Se (2 at 2.71, 1 at 2.72 and 1 at 2.73 Å) [AgSe₄, with angles of 97 to 137°]", "Lu": "6 Se (1 at 2.80 and 5 at 2.82 Å) [LuSe₆ octahedron, angles 85 to 95°]", "Se1": "2 Ag at 2.71 Å and 3 Lu at 2.82 Å", "Se2": "2 Ag at 2.72 and 2.73 Å and 3 Lu (1 at 2.80 and 2 at 2.82 Å)"}, "shortest_distances_of_other_pairs_Å": {"Ag–Lu": 3.51, "Ag–Ag": 3.97}, "lowest_mixture_of_other_formulas": [{"formula": "Lu2Se3", "space_group": "Fddd", "share_of_atoms": 0.625, "formation_energy_eV_per_atom": -2.096, "structure_is_from": "the Materials Project"}, {"formula": "Ag2Se", "space_group": "P2_12_12_1", "share_of_atoms": 0.375, "formation_energy_eV_per_atom": -0.132, "structure_is_from": "the Materials Project"}], "energy_above_that_mixture_meV_per_atom": 6}, "measured": ["Measured: density 7.64 g/cm³ (orthorhombic, AgErSe2 type, X-ray density)."], "structure": {"cell": {"a": 4.143, "b": 6.815, "c": 13.558}, "sites": [["Ag", "4a", 0.013, 0.2081, 0.377], ["Lu", "4a", 0.2283, 0.7109, 0.3711], ["Se", "4a", 0.2274, 0.585, 0.7261], ["Se", "4a", 0.2323, 0.9827, 0.528]], "relaxed_in": "r²SCAN", "before_relaxation": {"source": "a calculated one from the Materials Project", "space_group": "P2_12_12_1", "cell": {"a": 4.138, "b": 6.798, "c": 13.529}, "sites": [["Ag", "4a", 0.0076, 0.21, 0.3769], ["Lu", "4a", 0.2268, 0.7108, 0.3709], ["Se", "4a", 0.2259, 0.5844, 0.7258], ["Se", "4a", 0.2306, 0.9818, 0.5281]]}}, "notes_on_the_results": {"notes": ["Through its 4 Se, Ag shares edges with 3 Lu, and corners with 4 Ag (Ag–Se–Ag 94 to 127°) and 6 Lu. Through its 6 Se, Lu shares edges with 3 Ag and 4 Lu, and corners with 6 Ag and 4 Lu (Lu–Se–Lu 129 to 137°).", "Another structure of this formula, one built by analogy in space group P-3m1, lies 3 meV per atom above the crystal, which counts as a tie, and its volume is about 3% smaller.", "The relaxed crystal is itself among the listed phases, one from the Materials Project, and the Materials Project or the COD lists a sample in its space group.", "No moments survive from a start with parallel spins.", "The band gap is direct, at Γ."]}, "run_times": {"relaxation_and_ground_state": ["r²SCAN single point, 2 runs (16 atoms): 56 s (24 k-points, spin-polarised) and 68 s (96 k-points) on 4 vCPUs (AMD EPYC).", "r²SCAN relaxation (16 atoms, 24 k-points, 5 steps): 52 s on 4 vCPUs (AMD EPYC).", "r²SCAN single point with band energies (16 atoms, 24 k-points, bands at 76 k-points): 21 s on 16 vCPUs (AMD EPYC).", "r²SCAN single point with band energies (16 atoms, 24 k-points, bands at 5 k-points): 32 s on 4 vCPUs (AMD EPYC).", "Together these used 19 vCPU-minutes."]}}